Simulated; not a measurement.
{"formula": "Mg3Ir2In3", "space_group": "P-62m", "property": "orbital make-up of the electronic states", "method": {"name": "r²SCAN, with Löwdin's projections of the states", "program": "our DFT code", "known_error": "In our tests on 61 crystals, our DFT code and VASP agreed within 0.05 eV on a centre and 1 point on a share nine times in ten, but another choice of orbitals often changes a share by 10 to 60% of itself, and typically moves a centre by 0.1 eV, or by 0.3 for an early metal's d and 0.7 for a metal's p."}, "notes": ["Our DFT code projects the states on free atoms' orbitals, made orthogonal by Löwdin's method, and our own script averages over energy, so counts and shares are approximate.", "A shell's centre is the mean energy of the middle 80% of its filled states, over all its element's atoms, and its marks are the means around their 10% and 90% points. Its count includes its share of the bonds, so a formally empty shell has one too.", "Energies are from the Fermi level, and states are counted down to −12 eV, or −17 for In 5s and In 5p. A shell may have gaps between its marks, so its centre is a mean and needn't be a level. Weight in a distant band can pull a mark far out, and the centre too.", "Densities of states are of both spins, and are converged to about 5%, except beside narrow peaks and in dips. Those at the Fermi level are averaged over about 0.1 eV, so beside a steep edge they take in its tail.", "The rest of the states lies in shells that aren't named, such as most elements' outer s, or in no orbital, as between the atoms. Most metals' empty p shells aren't projected on, so their neighbours' counts and shares take in part of that weight.", "These states are calculated without spin–orbit coupling, which would split In 5p and Ir 5d."], "values": {"filled_shells": {"Ir 5d": {"electrons_per_atom": 8.5, "centre_eV": -2.27, "lower_mark_eV": -3.8, "upper_mark_eV": -1.0}, "In 5s": {"electrons_per_atom": 1.3, "centre_eV": -5.69, "lower_mark_eV": -8.6, "upper_mark_eV": -1.4}, "In 5p": {"electrons_per_atom": 2.4, "centre_eV": -3.48, "lower_mark_eV": -7.1, "upper_mark_eV": -0.6}}, "states_at_the_fermi_level_per_eV_per_atom": 0.37, "mean_states_per_eV_per_atom_in_ranges_from_the_fermi_level": {"−1.5 to 0 eV": 0.6, "−0.3 to 0 eV": 0.35, "0 to 0.3 eV": 0.36, "0 to 1.5 eV": 0.38}, "shares_at_the_fermi_level_percent": {"In 5p": 43, "Ir 5d": 30, "In 5s": 10, "the rest": 18}, "states_at_the_fermi_level_per_eV_per_atom_of_its_element": {"Ir 5d": 0.45, "In 5s": 0.097, "In 5p": 0.43}}, "structure": {"cell": {"a": 7.464, "c": 3.127}, "sites": [["Mg", "3f", 0.4078, 0, 0], ["Ir", "2d", "1/3", "2/3", 0.5], ["In", "3g", 0.7465, 0, 0.5]], "relaxed_in": "r²SCAN", "starting_structure": "a calculated one from the Alexandria database"}, "ground_state": {"method": "r²SCAN", "program": "our DFT code", "energy_above_hull_meV_per_atom": 84, "magnetic_order": "none"}, "notes_on_the_results": {"notes": ["Within 1.5 eV of the Fermi level the density of states, per eV and atom and averaged over about 0.1 eV, is highest (0.97) at −1.10 eV. Within 1.5 eV of the Fermi level it is lowest (0.28) at the upper end of that range."]}, "run_times": {"this_property": ["Our DFT code, r²SCAN single point with density of states (8 atoms, 396 k-points, 2,100-point k-mesh for the density of states): 86 s on 4 vCPUs (Intel Xeon)."]}}